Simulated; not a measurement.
{"formula": "ZnO", "space_group": "F-43m", "property": "point defect", "of": {"defect": "O vacancy"}, "method": {"name": "DD-RSH-CAM supercell at one k-point, with the atoms held where r²SCAN left them after a search in PBEsol, and corrected for its size", "program": "VASP 6.6.1, with our DFT code for the band gap and the permittivities, and pydefect 0.10.1 for the correction", "known_error": "Seven anion vacancies' levels were 0.2 eV from measured ones on average."}, "notes": ["Charges from +2 to 0 were calculated, in a supercell of 54 atoms whose images lie 9.7 Å apart. There, at one mean-value k-point, away from Γ, VASP relaxed seven defect structures with PBEsol, and then, with r²SCAN, the best at each charge that the defect held. A relaxation stops, often at its first step in the second functional, once it is predicted to gain under 4 meV more in the first or 8 meV in the second, and that gain is counted. One that runs out of steps may have up to 50 meV left. The size correction (after Kumagai and Oba) uses a static permittivity of 9.3.", "In our tests on nine oxides of Zn, Cd or main-group metals, DD-RSH-CAM's gap was always wider than the measured one, by 0.7 eV on average. So this gap may be too wide, and levels may lie nearer one edge or both than is given.", "The remaining notes are on the crystal's structure and ground state.", "A real form can lie above another if it is made at high pressure or temperature. DFT can also misrank two forms, as r²SCAN puts rutile above anatase, and hcp Co above bcc.", "The gap of an oxide of Zn, Cd, In or tetravalent Sn in r²SCAN is often half the real one."], "caution": "Some of these results are doubtful; see the notes after them.", "values": {"host_band_gap_eV": 3.73, "stable_charges": [2, 0], "further_charges_may_be_stable": true, "transition_levels": [{"charges": "+2/0", "above_valence_band_eV": 2.6, "below_conduction_band_eV": 1.13}]}, "structure": {"cell": {"a": 4.553}, "sites": [["Zn", "4a", 0, 0, 0], ["O", "4c", 0.25, 0.25, 0.25]], "relaxed_in": "r²SCAN", "starting_structure": "a calculated one from the Materials Project"}, "ground_state": {"method": "r²SCAN", "program": "our DFT code", "energy_above_hull_meV_per_atom": 9, "magnetic_order": "none"}, "notes_on_the_results": {"notes": ["VASP then ran DD-RSH-CAM on three of the defect's structures and on the perfect cell, with the atoms held. Those are the states that were stable in r²SCAN or might become so, and the hybrid hasn't tested any other charge. The valence-band top is the perfect cell's highest level, moved by r²SCAN's step from its k-point to the true top, and the gap of 3.7 eV is DD-RSH-CAM's by our DFT code. DD-RSH-CAM's share of exact exchange falls from 100% at short range to 22% at long range, which is the inverse of the crystal's electronic permittivity, and is half way between at 0.3 Å.", "As the Fermi level rises through the gap, the defect's charge goes from +2 to 0. (+2/0) lies 2.60 eV above the valence-band top and 1.13 eV below the conduction-band bottom. It takes more than one electron at once, but there the charge +1 lies 0.05 eV higher, so near that a negative U isn't shown. No negative state was found to be stable in the gap.", "Counting from the valence-band top, the study from r²SCAN's energies, in HSE06's gap of 2.4 eV, has (+2/0) at 1.48 eV. That puts (+2/0) 0.92 eV below HSE06's conduction-band bottom.", "At a charge of +2, its 4 nearest Zn (at first 1.97 Å away) move about 0.4 Å outwards. At a charge of 0, its 4 nearest Zn (at first 1.97 Å away) move about 0.2 Å inwards.", "No run was made at a negative charge, since the search stops where PBEsol shows no level of the defect's own for more electrons, so such a state isn't ruled out. Not every starting structure settled in the search for a distortion that traps an electron at a charge of +2, so a lower state at a charge of +1 may have been missed.", "The remaining notes are on the crystal's structure and ground state.", "The crystal lies 9 meV per atom above another structure of this formula, a measured one (COD 2300450) in space group P6_3mc."]}, "run_times": {"this_property": ["Our DFT code, r²SCAN DFPT permittivity and Born charges with their ground state (2 atoms, 10×10×10 k-mesh, further k-points of its own for the field's response): 15 s on 4 vCPUs (Intel Xeon Platinum 8488C).", "Our DFT code, RPA@r²SCAN dielectric matrix at one q-point with its ground state (2 atoms, 16 k-points, 212 empty bands, 150 eV screening cutoff): 2 s on 4 vCPUs (AMD EPYC).", "Our DFT code, DD-RSH-CAM single point (2 atoms, 9×9×9 k-mesh): 8 s on 16 vCPUs (AMD EPYC).", "Our DFT code, r²SCAN single point (2 atoms, 7×7×7 k-mesh): 4 s on 4 vCPUs (AMD EPYC).", "Our DFT code, HSE06 single point (2 atoms, 9×9×9 k-mesh): 6 s on 16 vCPUs (AMD EPYC).", "Our DFT code, r²SCAN single point with band energies (2 atoms, 9×9×9 k-mesh, bands at 4 k-points): 6 s on 4 vCPUs (Intel Xeon).", "Our DFT code, r²SCAN DFPT Γ-point phonons, permittivity and Born charges with their ground state (2 atoms, 10×10×10 k-mesh, further k-points of its own for the field's response): 13 s on 4 vCPUs (AMD EPYC).", "pydefect, finite-size charge corrections, 8 runs: 1 to 3 s each on 4 vCPUs, summing to 16 s.", "Its runs, timed or not, include those on the perfect crystal, and the semilocal search for the defect's structures."]}}